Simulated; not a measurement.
{"formula": "Ba5Si2As", "space_group": "I4/mcm", "property": "pair of antisites", "of": {"defect": "two of As, Ba and Si on each other's sites", "charge": 0}, "method": {"name": "r²SCAN supercell, relaxed in a fixed cell", "program": "dft", "known_error": "It wasn't checked against measurement; in our tests larger cells changed it by up to 0.52 eV, and may change it by more where the two atoms aren't neighbours or leave their sites."}, "notes": ["An element's sites are numbered in the order in which the structure lists them.", "The remaining notes are on the crystal's structure and ground state.", "r²SCAN can give a metal moments that are too large, or that the real one lacks, and can choose the wrong order."], "caution": "The crystal's structure or ground state is in some doubt; see the notes after the results.", "values": {"energy_to_exchange_two_nearby_atoms_eV": null}, "structure": {"cell": {"a": 8.606, "c": 15.913}, "sites": [["Ba", "4c", 0, 0, 0], ["Ba", "16l", 0.1778, 0.6778, 0.1443], ["Si", "8h", 0.3977, 0.8977, 0], ["As", "4a", 0, 0, 0.25]], "relaxed_in": "r²SCAN", "starting_structure": "a calculated one from the Alexandria database"}, "ground_state": {"method": "r²SCAN", "program": "dft", "energy_above_hull_meV_per_atom": 22, "magnetic_order": "ferromagnetic", "kind_of_order_is_decided_in_this_method": false}, "notes_on_the_results": {"notes": ["Its energy isn't settled. Of the 42 atoms over 5.3 Å away, it moves 3 by more than the 0.5 Å that is allowed. The largest such move is Ba's 0.54 Å, so the supercell may be too small for it, or the crystal unstable. The crystal itself has a lower form, into which the defect lets it relax. With both atoms back on their own sites, the supercell of 64 atoms relaxes to 6 meV per atom under the crystal, or 0.39 eV in all. There Ba has moved furthest, by 0.49 Å, and to within 0.1 Å the space group is P4/ncc. In a supercell of 64 atoms that repeats every 12.2 Å, the calculation gave 0.47 eV for the exchange of As–Si (5.32 Å). The swap is set against the supercell relaxed without it, which lies 0.39 eV under the undistorted crystal. The cell's net moment changed by −0.07 μB. A lone swap's energy in this crystal may be very different, so nothing here counts as a value. A learned potential (PET-OMat) finds the crystal itself ready to distort, as DFT does, so DFT started from the undistorted crystal. Other minima weren't looked for, and one may be lower. Ba2–Si (3.53 Å) doesn't count, since on relaxing one of the two atoms goes back to its own site.", "The remaining notes are on the crystal's structure and ground state.", "The magnetic order is undecided, since a rougher run with opposed spins, which are slight within the atomic spheres, ended near or below parallel spins and wasn't followed up."]}, "run_times": {"this_property": ["The learned potential PET-OMat, relaxations of a supercell with an antisite pair (64 atoms, 6 defect positions): 27 s on 16 vCPUs (Intel Xeon).", "r²SCAN relaxation in a fixed cell, 8 runs (64 atoms, 4 k-points, spin-polarised): from 68 s (4 steps) to 4.6 min (16 steps) on 16 vCPUs, summing to 21 min.", "r²SCAN single point, 15 runs (spin-polarised): from 12 s (16 atoms, 108 k-points) to 5.6 min (64 atoms, 3×3×3 k-mesh) on 16 vCPUs, summing to 21 min.", "r²SCAN single point (16 atoms, 16 k-points, spin-polarised): 12 s on 4 vCPUs (AMD EPYC).", "Together these used 11 vCPU-hours.", "Its runs, timed or not, include those on the perfect crystal."]}}